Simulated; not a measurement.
{"formula": "YbB6", "space_group": "Pm-3m", "property": "a calculation that gave no result", "of": "an insulator's band gap by Slater's half-occupation idea, a semilocal stand-in for GW", "method": {"name": "the DFT-1/2 method, starting from the crystal as relaxed in HSE06", "program": "Our DFT code for the ground state", "in_general": "Ferreira, Marques and Teles's method (2008) adds to PBEsol the change in an atom's potential on losing half an electron, cut off to give the widest gap. It is self-consistent, without spin–orbit coupling. Against Tran and Blaha's measured gaps (2017), ours average 0.3 eV too wide for 32 semiconductors (at worst 1.0), and too narrow for five wide-gap oxides (0.5), seven wide-gap halides (1.0), and copper(I) oxide and halides (0.9). Quantum ESPRESSO 7.5's atomic code gives that change in the potential, and VASP the levels. Our own scripts trim the change, add it to the PAW data, choose the shells and radii, and find the band edges."}, "notes": ["Its times may leave out other runs that it had begun."], "structure": {"cell": {"a": 4.131}, "sites": [["Yb", "1a", 0, 0, 0], ["B", "6f", 0.2021, 0.5, 0.5]], "relaxed_in": "HSE06", "starting_structure": "a calculated one from the Materials Project"}, "notes_on_the_results": {"notes": ["PBEsol-1/2 corrects the shells at the top of the valence bands, and the crystal is plainly a metal, which has no such top."]}}